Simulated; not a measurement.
{"property": "binding of a point defect to a dislocation", "host": "GaP", "host_structure": "zinc-blende", "dislocation": "perfect 60° dislocation", "burgers_vector": "1/2⟨110⟩, 3.86 Å long", "line": "⟨110⟩", "glide_plane": "{111}", "core": "Ga core", "form": "glide set, with a 5/7 ring and a single period (rings as seen along the line)", "defect": "Se in place of P", "series": ["Substitutes for P, and its vacancy, at the perfect 60° dislocation (Ga core) in GaP, by defect", "Se in place of P at the dislocations of GaP, by dislocation"], "definition": "The defect's energy in the perfect crystal less that at its best place found at the core, each over the same cell without it, so that a positive value means attraction. The defect is defined by the atoms added and removed, and may take any shape. The main value has the Fermi level at the middle of each method's own gap, and on each side the charge that HSE06 makes stable there, among those found. The cores' own bands keep their filling.", "cell": "A periodic cell of 576 atoms, 15.4 Å long along the line, has two straight dislocations of opposite sign. Each lies 19 Å from the nearest other, and the cell was strained to cancel its mean stress, except along the line. They were begun undissociated, and the cell is too small for widely split partials. The two cores are chemically unlike, and can carry opposite charges, which shifts each one's electrostatic potential. One dislocation takes the defect.", "method": "Plane-wave PAW DFT in our DFT code, at 0 K, with no vibrations or spin–orbit coupling. Every run has a cutoff of 330 eV (the middle of its fade, and below the program's default for many elements) and Gaussian smearing of 0.01 eV. r²SCAN relaxed the structures, at its own lattice. The values in HSE06 and a dielectric-dependent r²SCAN hybrid (10.7% exact exchange, which is 1/ε∞ in r²SCAN) are single points on those. Each supercell's energy follows our DFT code's search for lower electronic states, magnetic ones included. The reference is a perfect supercell of 576 atoms with the same length along the line. Forces are under 0.02 eV/Å, at the k-point (¼, ¼, ¼). Charged cells have Kumagai and Oba's correction, with r²SCAN's static permittivity (a mean of 11.4), and the two cells are aligned by the potential at the atoms farthest from the cores. A charge counts only where our own test finds its carriers bound to the defect, and not spread through the cell or along a core. A carrier that only a hybrid's own relaxation would trap is missed.", "search": "At the core the learned potential PET-MAD made 57 relaxations, from unlike sites and from random leaps. At each charge of the main search another learned potential relaxed 36 starts. DFT relaxed 31 structures: the lowest of those and some sites picked for their strain or bonding, and at other charges its own lowest and some with a bond opened. The perfect crystal was searched likewise, with 6 in DFT.", "known_errors": "This kind of calculation missed its small check against measurements. In Si, r²SCAN binds neutral O 44% and neutral B 90% more strongly than measured, and neutral Au 53% more weakly, though measurements average over sites. A weaker check of sites, mostly against images of nitride alloys, passed with 9 of 10: in eight cases in GaN, AlN and diamond (four from one experiment) r²SCAN puts the solute on the observed side of the core, as its size alone would, and in GaN it picks the dislocation that gathers more Al, but not the one that gathers more Mg. Binding energies in other hosts, and the charge levels, are unchecked. In 15 repeats, a cell with 1.8 times the atoms changed r²SCAN's binding by 0.025 eV (3%) on average, and by up to 0.08 eV (20%) for a charged dopant in GaAs. In 5, a longer line changed it by 0.016 eV (1%) on average. In 29 random cases, two searches from different seeds, one twice as wide and neither with exchanges of atoms, gave main values within 0.05 eV in 25. For a vacancy and an interstitial in SiC they differed by 0.6 and 0.7 eV (19 and 66%). In 6 cases the energy at some charge differed by over 0.1 eV, so the other charges and the levels are less sure. On 67 bindings in 14 semiconductors, r²SCAN in VASP differed by 0.024 eV (2%) on average, and at most by 0.18 eV (43%), for Cu in InP. That leaves out five in which VASP ended in another spin state, and those in which it gave no value. In 58 tests of r²SCAN, PBEsol and RPBE on small cells, these settings gave forces within 0.5% of those at 600 eV with the default cores.", "doubts": ["A charged defect's binding here includes the electrostatic potential of a charged line, which depends on the distance to the other core, and in a real crystal on its screening."], "charge": {"at_the_core": 1, "in_the_perfect_crystal": 1}, "binding_energy_eV": {"r²SCAN": 0.11, "HSE06": 0.08, "dielectric-dependent r²SCAN hybrid": 0.12}, "agreement": "All find attraction. They span 0.04 eV, or 39% of their mean size.", "by_charge": {"+1": {"r²SCAN at the core": "4 Ga at 2.50–3.01 Å, 0.0 μB", "r²SCAN in the perfect crystal": "4 Ga at 2.53 Å, 0.0 μB", "binding_eV": {"r²SCAN": 0.11, "HSE06": 0.08}}, "0": {"r²SCAN at the core": "4 Ga at 2.44–2.67 Å, 1.0 μB", "r²SCAN in the perfect crystal": "leaves electrons in a band"}, "−1": {"r²SCAN at the core": "4 Ga at 2.43–2.83 Å, 0.0 μB", "r²SCAN in the perfect crystal": "3 Ga at 2.47 Å, 0.0 μB, and metastable, as freeing carriers to a band gains 0.35 eV"}, "−2": {"r²SCAN at the core": "leaves electrons in a band", "r²SCAN in the perfect crystal": "not calculated"}, "−3": {"r²SCAN at the core": "4 Ga at 2.44–2.75 Å, 0.0 μB, but not stable while the clean core is neutral, so the core itself may hold these carriers", "r²SCAN in the perfect crystal": "leaves electrons in a band"}}, "charge_levels": {"about": "Transitions between the charges that count, in eV above the perfect crystal's valence edge, so with no shallow, hydrogen-like ones. HSE06 has only the charges that r²SCAN makes stable, or nearly so, in or near its gap, at the core or in the crystal. The core's are given only within the window in which the clean core stays neutral, as judged by the clean array's bands and by opening or forming a bond to trap two carriers, with like trials of one. Here it's narrowed by a deeper trap, which separate runs found by relaxing a guest's charged form without the guest.", "r²SCAN": {"crystal's_gap": 1.85, "in_the_perfect_crystal": "none found", "window": [0.22, 1.11], "at_the_core": {"+1/0": 0.85, "0/−1": 0.85}, "binding_eV_with_the_Fermi_level_at_the_window's_ends": [0.11, 0.63]}, "HSE06": {"crystal's_gap": 2.23, "in_the_perfect_crystal": "none found", "window": [0.28, 1.47], "at_the_core": {"+1/−1": 1.15}, "binding_eV_with_the_Fermi_level_at_the_window's_ends": [0.08, 0.73]}}, "by_place": {"about": "r²SCAN's binding at each unlike place that it relaxed, with the charge +1 there and in the perfect crystal.", "columns": ["x from the core's middle (Å)", "y", "the clean site's volume (% over the crystal's)", "nearest atoms", "binding (eV)"], "rows": [[-0.2, -3.1, 15.8, "4 Ga at 2.50–3.01 Å", 0.11], [2.6, 3.1, -5.0, "4 Ga at 2.45–2.53 Å", 0.07], [3.0, -0.2, 1.3, "4 Ga at 2.44–2.64 Å", 0.03], [-3.7, -3.3, 4.0, "4 Ga at 2.53–2.66 Å", 0.0], [8.8, -9.7, 0.2, "4 Ga at 2.52–2.54 Å", -0.03, "between the dislocations"], [-0.5, 3.2, -5.8, "4 Ga at 2.46–2.52 Å", -0.06], [-2.1, -0.2, 1.7, "4 Ga at 2.40–2.66 Å", -0.15]]}, "structures_in_r²SCAN": {"about": "Of the main states. Atoms are given in Å from the guest, with z along the line, and at the core y normal to {111}. The crystal's nearest neighbours are 2.36 Å apart. A Löwdin charge depends on its basis, and suits only a comparison of the two places.", "clean_core": {"period_ang": 3.86, "in_7.71_ang_of_line": {"rings_of_3_4_5_or_7_atoms": {"5": 2, "7": 6}, "atoms_without_their_four_usual_neighbours": {"Ga bonded to 1 Ga and 2 P": 2, "Ga bonded to 1 Ga and 3 P": 2}}, "shortest_and_longest_bonds_ang": {"Ga–P": [2.28, 2.56], "Ga–Ga": [2.41, 2.41]}, "least_and_greatest_bond_angle_deg": [93, 143]}, "at_the_core": {"ang_from_the_core's_middle": 3.1, "side": "away from the extra half-plane (stretched)", "clean_site's_Voronoi_volume_percent_over_the_crystal's": 15.8, "clean_site's_neighbours": {"Ga": 4}, "electron's_potential_energy_at_the_clean_site_over_the_far_atoms'_eV": -0.42, "nearest_atoms": "4 Ga at 2.50–3.01 Å", "ang_off_its_site": 0.06, "host_atoms_that_moved_over_0.3_bonds": 0, "Lowdin_charge_e": -0.08, "moment_added_to_the_cell_muB": 0.0, "charge_correction_eV": 0.06, "atoms": ["Se 0.00 0.00 0.00", "Ga -1.38 0.67 1.97", "Ga -0.01 -2.63 0.12", "Ga -1.43 0.68 -2.11", "Ga 2.89 0.75 0.37", "P 0.04 0.01 -3.83", "P 0.04 0.01 3.88", "P -1.95 2.98 1.56", "P 1.15 -3.32 -1.80", "P 3.64 -0.20 -1.61", "P -3.58 -0.22 1.84", "P -2.27 -3.38 0.05", "P 1.15 -3.33 2.09", "P -3.61 -0.23 -2.04"]}, "in_the_perfect_crystal": {"nearest_atoms": "4 Ga at 2.53 Å", "ang_off_its_site": 0.0, "host_atoms_that_moved_over_0.3_bonds": 0, "Lowdin_charge_e": 0.01, "moment_added_to_the_cell_muB": 0.0, "charge_correction_eV": 0.07, "atoms": ["Se 0.00 0.00 0.00", "Ga -1.19 0.84 2.06", "Ga -1.19 0.84 -2.06", "Ga 2.38 0.84 0.00", "Ga 0.00 -2.53 0.00", "P 0.01 -0.01 3.88", "P 0.01 -0.01 -3.88", "P -1.12 3.17 -1.93", "P 3.35 -0.01 1.95", "P -1.12 3.17 1.93", "P 2.23 3.17 0.00", "P 3.35 -0.01 -1.95", "P -3.36 -0.01 1.93", "P -3.36 -0.01 -1.93", "P 1.12 -3.16 1.95", "P 1.12 -3.16 -1.95", "P -2.25 -3.16 0.00"]}}, "run_times": ["r²SCAN relaxation of the host alone in the dipole's cell, with a search for lower electronic states, in our DFT code (576 atoms): 45 s on one H100.", "a search of a defect's sites and shapes, with the learned potential PET-MAD, 2 runs (576 atoms): 148 to 259 s each on 16 vCPUs (AMD EPYC, AMD EPYC 9755).", "r²SCAN relaxation of the defect in the dipole's cell, with a search for lower electronic states, in our DFT code, 31 runs (576 atoms): 47 to 151 s each on one H100.", "relaxations with a learned potential, and not DFT, 9 runs (576 atoms): 5 to 12 s each on one shared H100.", "r²SCAN relaxation of the host after the guest has left, in the dipole's cell, with a search for lower electronic states, in our DFT code, 4 runs (576 atoms): 46 to 53 s each on one H100.", "HSE06 single point of the defect in the dipole's cell, with a search for lower electronic states, in our DFT code, 4 runs (576 atoms): 108 to 113 s each on one H100.", "HSE06 single point of the host alone in the dipole's cell, with a search for lower electronic states, in our DFT code (576 atoms): 85 s on one H100.", "r²SCAN relaxation of carriers that the clean core traps, in the dipole's cell, with a search for lower electronic states, in our DFT code, 6 runs (576 atoms): 64 to 160 s each on one H100.", "HSE06 single point of carriers that the clean core traps, in the dipole's cell, with a search for lower electronic states, in our DFT code, 2 runs (576 atoms): 90 to 91 s each on one H100.", "dielectric-dependent r²SCAN hybrid single point of the defect in the dipole's cell, with a search for lower electronic states, in our DFT code (576 atoms): 141 s on one H100.", "dielectric-dependent r²SCAN hybrid single point of the host alone in the dipole's cell, with a search for lower electronic states, in our DFT code (576 atoms): 116 s on one H100.", "r²SCAN relaxation of the host alone in the perfect supercell, with a search for lower electronic states, in our DFT code (576 atoms): 35 s on one H200.", "r²SCAN relaxation of the defect in the perfect supercell, with a search for lower electronic states, in our DFT code, 6 runs (576 atoms): 45 to 127 s each on one H100.", "HSE06 single point of the defect in the perfect supercell, with a search for lower electronic states, in our DFT code, 2 runs (576 atoms): 114 to 119 s each on one H100.", "HSE06 single point of the host alone in the perfect supercell, with a search for lower electronic states, in our DFT code (576 atoms): 79 s on one H200.", "dielectric-dependent r²SCAN hybrid single point of the defect in the perfect supercell, with a search for lower electronic states, in our DFT code (576 atoms): 140 s on one H100.", "dielectric-dependent r²SCAN hybrid single point of the host alone in the perfect supercell, with a search for lower electronic states, in our DFT code (576 atoms): 112 s on one H200."]}